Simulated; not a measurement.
{"formula": "Mg2TeS", "space_group": "P3m1", "property": "point defect", "of": {"defect": "Te vacancy"}, "method": {"name": "HSE06 supercell at one k-point, with the atoms held where r²SCAN+rVV10 left them after a search in PBEsol, and corrected for its size", "program": "VASP 6.6.1, with our DFT code for the band gap and the permittivities, and pydefect 0.10.1 for the correction", "known_error": "Seven anion vacancies' levels were 0.5 eV from measured ones on average."}, "notes": ["Charges from +2 to 0 were calculated, in a supercell of 48 atoms whose images lie 11.0 Å apart. There, at one mean-value k-point, away from Γ, VASP relaxed seven defect structures with PBEsol, and then, with r²SCAN+rVV10, the best at each charge that the defect held. A relaxation stops, often at its first step in the second functional, once it is predicted to gain under 4 meV more in the first or 8 meV in the second, and that gain is counted. One that runs out of steps may have up to 50 meV left. The size correction (after Kumagai and Oba) uses a static permittivity of 7.0 to 7.7 by axis.", "Only the nearest neighbours are listed, so longer bonds may be left out.", "The remaining notes are on the crystal's structure and ground state.", "The gap in r²SCAN+rVV10 is typically 20 to 30% too narrow, by our tests.", "With spin–orbit coupling a gap in r²SCAN+rVV10 is usually too narrow, so it needn't be nearer the real one than the gap without."], "caution": "Some of these results are doubtful; see the notes after them.", "structure": {"cell": {"a": 4.275, "c": 6.96}, "sites": [["Mg", "1a", 0, 0, 0], ["Mg", "1b", "1/3", "2/3", 0.4371], ["Te", "1a", 0, 0, 0.5984], ["S", "1b", "1/3", "2/3", 0.0867]], "relaxed_in": "r²SCAN+rVV10", "starting_structure": "a calculated one from the Open Quantum Materials Database"}, "values": {"host_band_gap_eV": 2.4, "stable_charges": [2, 1, 0], "further_charges_may_be_stable": true, "transition_levels": [{"charges": "+2/+1", "above_valence_band_eV": 0.89, "below_conduction_band_eV": 1.51}, {"charges": "+1/0", "above_valence_band_eV": 0.94, "below_conduction_band_eV": 1.46}]}, "ground_state": {"method": "r²SCAN+rVV10", "program": "our DFT code", "energy_above_hull_meV_per_atom": 91, "magnetic_order": "none"}, "notes_on_the_results": {"notes": ["VASP then ran HSE06 on three of the defect's structures and on the perfect cell, with the atoms held. Those are the states that were stable in r²SCAN or might become so, and the hybrid hasn't tested any other charge. The valence-band top is the perfect cell's highest level, moved by r²SCAN's step from its k-point to the true top, and the gap of 2.4 eV is HSE06's by our DFT code. These values leave out spin–orbit coupling, which narrows the ground state's gap by 0.27 eV.", "As the Fermi level rises through the gap, the defect's charge goes from +2 to +1, then 0. (+2/+1) lies 0.89 eV above the valence-band top and 1.51 eV below the conduction-band bottom. (+1/0) lies 0.94 eV above the valence-band top and 1.46 eV below the conduction-band bottom. No negative state was found to be stable in the gap.", "Counting from the valence-band top, the study from r²SCAN+rVV10's energies, in the same gap, has (+2/+1) at 0.73 eV; (+1/0) at 0.99 eV.", "At a charge of +2, one Mg atom nearby moves 1.0 Å away from the site, and then has 3 S at 2.49 Å and 1 Te at 3.12 Å. At a charge of +1, with one unpaired electron, its 4 nearest Mg (at first 2.71 to 2.80 Å away) move by up to 0.9 Å outwards and 0.2 Å inwards. At a charge of 0, its 4 nearest Mg (at first 2.71 to 2.80 Å away) move by up to 0.9 Å outwards and 0.5 Å inwards.", "No run was made at a negative charge, since the search stops where PBEsol shows no level of the defect's own for more electrons, so such a state isn't ruled out.", "The charge +1 is stable by only 0.02 eV, which is within this method's error, so it may not be stable at all.", "The remaining notes are on the crystal's structure and ground state.", "Another structure of this formula, one from Alexandria in space group I-42d, lies 35 meV per atom below the crystal."]}, "run_times": {"this_property": ["Our DFT code, r²SCAN single point, 2 runs (4 atoms): 9 s (108 k-points) and 10 s (450 k-points) on 4 vCPUs (AMD EPYC).", "Our DFT code, r²SCAN single point with band energies, 2 runs (4 atoms, 108 k-points): 6 s (bands at 3 k-points) and 11 s (bands at 69 k-points) on 4 vCPUs (AMD EPYC).", "Our DFT code, HSE06 single point (4 atoms, 108 k-points): 23 s on 16 vCPUs (Intel Xeon).", "Our DFT code, r²SCAN single point with band energies (4 atoms, 240 k-points, bands at 4 k-points): 4 s on 4 vCPUs (Intel Xeon).", "Our DFT code, r²SCAN DFPT Γ-point phonons, permittivity and Born charges with their ground state (4 atoms, 196 k-points, further k-points of its own for the field's response): 49 s on 4 vCPUs (Intel Xeon).", "pydefect, finite-size charge corrections, 8 runs: 2 to 3 s each on 4 vCPUs, summing to 18 s.", "Its runs, timed or not, include those on the perfect crystal, and the semilocal search for the defect's structures."]}}